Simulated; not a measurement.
{"formula": "IrSbTe", "space_group": "P2_13", "property": "Bader charges", "method": {"name": "r²SCAN, with Bader's analysis of the density", "program": "our DFT code", "known_error": "In our tests on over 100 crystals, our DFT code's and VASP's mean charges of an element differed by 0.01 e in the median, and by about 0.3 e at most, in perchlorates, where our DFT code's match a calculation with all the electrons."}, "notes": ["A Bader charge is not an oxidation state: in a salt it's usually smaller, and in an alloy it also counts how the atoms share the space.", "Our own script averages the atoms' charges, and gives any maximum of the density on a bond between two like atoms of a non-metal or metalloid to those atoms.", "The values leave out spin–orbit coupling."], "caution": "The crystal's structure or ground state is in some doubt; see the notes after the results.", "structure": {"cell": {"a": 6.448}, "sites": [["Ir", "4a", 0.0021, 0.0021, 0.0021], ["Sb", "4a", 0.6268, 0.6268, 0.6268], ["Te", "4a", 0.375, 0.375, 0.375]], "relaxed_in": "r²SCAN", "starting_structure": "a calculated one from the Materials Project"}, "values": {"mean_charges_e": {"Ir": -0.62, "Sb": 0.57, "Te": 0.05}, "mean_basin_volumes_Å3": {"Ir": 21.2, "Sb": 21.4, "Te": 24.4}}, "ground_state": {"method": "r²SCAN", "program": "our DFT code", "energy_above_hull_meV_per_atom": 0, "magnetic_order": "none"}, "notes_on_the_results": {"notes": ["The remaining notes are on the crystal's structure and ground state.", "Without spin–orbit coupling, a narrow gap in r²SCAN of a compound of Sb, Te, Hg or Tl can be too wide as well as too narrow."]}, "run_times": {"this_property": ["Our DFT code, r²SCAN single point with Bader charges (12 atoms, 128 k-points): 19 s on 4 vCPUs (AMD EPYC)."]}}